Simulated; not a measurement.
{"film": "amorphous In–Ga–Zn oxide (In:Ga:Zn = 3:2:1)", "defect": "one added H", "series": "Added H atoms in amorphous In–Ga–Zn oxide (In:Ga:Zn = 3:2:1), from site to site", "method": "Plane-wave PAW DFT in our DFT code, at the one k-point (¼, ¼, ¼) and at the film's own fixed lattice. r²SCAN found the structures, with the middle of a smooth cutoff at 330 eV in the searches and then at 540 eV. HSE06, DD-PBE0 and HISS are single points at those structures, at 510 eV. DD-PBE0 has 1/ε∞ = 0.267 of exact exchange, by the film's calculated ε∞, and HISS is a double range-separated hybrid. An even number of electrons was relaxed without spin, and then tested for a lower magnetic state in r²SCAN, but in the hybrids only at saddles with a narrow gap. \"HSE06, relaxed\" is no single point, but has each structure converged again in HSE06. At each charge DFT relaxed starting structures about the site, and for a full shell that stayed there a learned potential proposed more. The lowest form at the site was taken, which needn't be the lowest in the cell. Where hops were searched, it then settled, step by step, into any lower minimum that it reaches with its electrons kept, either over less than 0.2 eV or, if that minimum is no hop away, by a way no higher than its lowest hop. Values are for the settled form unless they say otherwise. H was searched throughout one sphere, of radius 3.5 Å about an O, so its forms lie at different places. At +1 it's a hydroxyl. At −1 it was searched as H⁻ on metal, and separately as a hydroxyl beside two electrons that metals trap within 4.2 Å of the H, and a level takes the lower of those in each method unless it says otherwise. That second search mostly began by drawing two metals together as the O between them made way. It had no learned potential, hops or settling, so how fast its form arises is unknown, and charge 0 wasn't started from it. A hop moves an O or H by over 1.5 Å to another site, or changes what an H is bonded to. It keeps any trapped electrons at every minimum and saddle on its way, and in r²SCAN has a barrier back of at least 0.15 eV. Its barrier is r²SCAN's highest saddle over the start, with no zero-point energy or correction for images. Where it has several, those within 0.1 eV of that one were tested too, and some lower ones, as where its prefactor is large. Its rate adds the waiting time over any of them that lengthens the wait by a quarter or more in some method. An untested one may still be the slowest. A rate is along that one way, and counts no time in any minimum but the start. A hop's end may fall further. A single hop may be undone, so these aren't the activation energies of diffusion. Climbing-image nudged elastic bands (NEBs) ran towards the likeliest neighbouring minima. A saddle was sought at each hump, and any that converged was relaxed down both sides, until saddles, or NEBs with no hump, joined the two ends, or a few rounds had run. The lowest hops found are given, with each sort of end in turn. Rates are from harmonic transition-state theory with quantum modes and no thermal expansion, times Skodje and Truhlar's tunnelling factor for a parabolic barrier. A prefactor is one saddle's rate divided by exp(−barrier/kT), so it includes the zero-point energy, which the barrier leaves out. Every method's rate has r²SCAN's prefactor, in which any other mode within 15 cm⁻¹ of zero counts as 15. The modes are the whole cell's, at the lower cutoff. Structures and charges are r²SCAN's. In, Ga and Zn count as bonded to O within 2.65, 2.35 and 2.5 Å, and to H within 2.45, 2.2 and 2.25. A bond to O is broken or made if it passes that by 0.15 Å on both sides. Coordinates are in Å from the O, the vacant site, the H or the middle of two H.", "film's_making": "The film is modelled by 8 cubic, periodic and stoichiometric cells of 174 atoms, with no surface and no hydrogen of their own. A learned potential cooled each from a melt, at 10 K/ps from 1,900 to 700 K, at no pressure. r²SCAN relaxed the cells to zero pressure, though a cube keeps a shear stress of about 1 GPa, and aged them: it put a vacancy (neutral, and +2) or a proton at each O, or a hydride beside each metal atom, relaxed, undid that and relaxed again, and kept any form that was over 0.04 eV lower with no O–O or metal–metal bond. A wider search can still find lower ones. A sputtered or ALD film isn't made so, and its structure may differ.", "known_errors": "At 34 sites r²SCAN's search was repeated with twice the effort and another seed. Of their 50 lowest barriers, 37 stayed within 0.05 eV. The rest moved by a median of 24%, and three several-fold, mostly as the defect began in another form. At the full cutoff and with opposite finite differences, 12 hops' r²SCAN prefactors moved by 0.08 of a decade (root mean square; 20%), but the harmonic approximation itself wasn't tested. Converged again in cells eight times as large, in r²SCAN at the lower cutoff, 61 barriers moved by 0.10 eV (root mean square; 12% of their mean), and most where the defect rearranges the film widely. Nine more had saddles whose filled level lay over r²SCAN's conduction edge or within 0.3 eV of it, and at least four of those ionised. Even with their electrons kept at the defect, the nine fell by 25% on average (17% in HSE06 at those structures), and two by over 75%. At the same structures, 31 r²SCAN barriers differed in VASP by 0.05 eV (root mean square; 6%). Against the RPA at the same structures, 36 barriers of defects with H were on average 12% lower in r²SCAN, and 7 to 8% in HSE06 and DD-PBE0, while HISS's scattered by 12%. For 24 of bare vacancies, the root mean square difference was 5% in HSE06 and DD-PBE0, 10% in r²SCAN and 14% in HISS. ", "lab_check": "We found no measurement of single hops in a film, or of H⁻'s, so only H⁺'s long-range diffusion was tested. For H⁺ in crystalline In₂O₃, HSE06's diffusivity at 450 °C was 6 times the measured one, within our bar of 30 times, but its activation energy was 44% (0.21 eV) too high, which misses our bar of 25%. In amorphous InGaZnO₄, HSE06's diffusivity (a geometric mean of eight cells) was off from four measured ones by a factor of 12 (from the logarithms' root mean square), within the bar of 30, being about 12 times too low at 100 °C and 19 times too high at 400. Its activation energy was 54% (0.44 eV) over the slope through those four, which misses the bar of 25%, and the other methods' were 46 to 68% over. The search was widened after the first comparison, in which HSE06 had a factor of 14 and 61%. The four are from one study, by way of a later paper's figure, of films rich in H whose ratio we took to be 1:1:1, and don't lie on one line: deuterium's slope up to 200 °C is 0.89 eV, and H's from 300 °C is 1.29. In crystalline ZnO, where we set no bar as measured slopes disagree, HSE06's diffusivity at 300 °C was about 85 times two measured ones, which traps may lower. Models of films' anneals and transistors' drift that were built on like calculations have missed their tests against measurements.", "cell": {"atoms": "In36 Ga24 Zn12 O102", "side_Å": 13.07, "film's_density_g/cm³": 6.15}, "site": "cell 7, site 111, an O that was chosen at random, apart from its cell's others", "charges": [{"charge": "+1", "start": {"hydrogen_is": "a hydroxyl", "hydrogen": [{"nearest_O_Å": 1.008, "next_O_Å": 1.63, "between_those_O_Å": 2.6, "nearest_O's_metals": "Ga at 1.99 Å (5 O), In at 2.25 Å (6 O), In at 2.28 Å (6 O)", "Bader_charge_e": 0.63}]}, "search": "33 relaxations at neighbouring places, 46 NEBs and 57 saddles", "hops": [{"hop": "the proton moves to another O", "saddles_on_the_way": 2, "at_the_highest": "H turns on its O", "H_moves_Å": [3.05], "film's_change": {"furthest_move": "O by 0.44 Å"}, "saddle": {"its_unstable_mode_moves_most": "H", "hydrogen": [{"nearest_O_Å": 0.967, "next_O_Å": 2.06, "between_those_O_Å": 3.01, "nearest_O's_metals": "Ga at 1.95 Å (5 O), In at 2.12 Å (6 O)", "Bader_charge_e": 0.58}], "atoms_within_3.5_Å_of_the_moving_H_xyz": "H 0.00 0.00 0.00; O -0.03 0.61 -0.75; O 0.17 -0.96 1.81; In 0.19 1.20 1.93; O 1.98 -1.34 -0.98; In 0.14 -0.47 -2.55; O -2.50 -0.80 0.01; Ga 0.03 2.53 -1.09; O 2.26 0.82 1.42; In 2.35 -1.24 1.21; In -1.55 -2.24 1.22; O 0.89 2.86 0.69; O -1.91 1.68 1.90; O -0.35 1.75 -2.95", "imaginary_wavenumber_cm⁻¹": 398}, "end": {"hydrogen_is": "a hydroxyl", "hydrogen": [{"nearest_O_Å": 0.994, "next_O_Å": 1.75, "between_those_O_Å": 2.64, "nearest_O's_metals": "Ga at 2.00 Å (5 O), In at 2.13 Å (6 O), In at 2.53 Å (6 O)", "Bader_charge_e": 0.6}]}, "end_over_the_start_eV": {"r²SCAN": 0.24, "HSE06": 0.18, "DD-PBE0": 0.17, "HISS": 0.12, "HSE06, relaxed": 0.18}, "barrier_eV": {"r²SCAN": 0.87, "HISS": 0.95}, "barrier's_range_across_methods": {"eV": 0.08, "percent_of_their_mean": 9}, "zero-point_change_eV": -0.04, "rates": {"100 °C": {"prefactor_THz": 160.0, "log10_of_the_rate_per_second": {"r²SCAN": 2.5, "HSE06": 1.9, "DD-PBE0": 1.9, "HISS": 1.4, "HSE06, relaxed": 2.2}, "range_in_decades": 1.1, "H's_rate_over_D's": 1.3}, "250 °C": {"prefactor_THz": 160.0, "log10_of_the_rate_per_second": {"r²SCAN": 5.9, "HSE06": 5.5, "DD-PBE0": 5.4, "HISS": 5.1, "HSE06, relaxed": 5.6}, "range_in_decades": 0.8, "H's_rate_over_D's": 1.2}, "400 °C": {"prefactor_THz": 170.0, "log10_of_the_rate_per_second": {"r²SCAN": 7.7, "HSE06": 7.4, "DD-PBE0": 7.4, "HISS": 7.1, "HSE06, relaxed": 7.6}, "range_in_decades": 0.6, "H's_rate_over_D's": 1.2}}}, {"hop": "the proton moves to another O", "saddles_on_the_way": 1, "H_moves_Å": [1.33], "film's_change": {"furthest_move": "O by 0.46 Å", "bonds_broken": "1 Zn–O"}, "saddle": {"its_unstable_mode_moves_most": "H", "hydrogen": [{"nearest_O_Å": 1.212, "next_O_Å": 1.29, "between_those_O_Å": 2.42, "nearest_O's_metals": "Ga at 1.91 Å (5 O), In at 2.20 Å (6 O), In at 2.27 Å (6 O)", "Bader_charge_e": 0.6}], "atoms_within_3.5_Å_of_the_moving_H_xyz": "H 0.00 0.00 0.00; O 0.97 -0.23 -0.69; O -0.54 0.40 1.10; In 1.61 0.00 1.48; O -1.27 -2.03 -0.29; Ga 1.36 1.53 -1.32; In -2.36 -0.83 1.11; O -0.10 2.70 -0.82; O 2.30 1.84 0.47; In -1.58 2.43 0.70; O 1.55 -2.14 1.65; O -2.99 1.08 0.03; In 1.44 -1.41 -2.49; O 1.02 0.69 -3.14; In -0.19 -3.31 0.97", "imaginary_wavenumber_cm⁻¹": 1196}, "end": {"hydrogen_is": "a hydroxyl", "hydrogen": [{"nearest_O_Å": 0.983, "next_O_Å": 1.99, "between_those_O_Å": 2.76, "nearest_O's_metals": "In at 2.27 Å (6 O), In at 2.29 Å (6 O), In at 2.43 Å (5 O)", "Bader_charge_e": 0.59}]}, "end_over_the_start_eV": {"r²SCAN": 0.46, "HSE06": 0.43, "DD-PBE0": 0.43, "HISS": 0.39, "HSE06, relaxed": 0.43}, "barrier_eV": {"r²SCAN": 0.88, "HSE06": 0.88, "HISS": 0.92, "HSE06, relaxed": 0.88}, "barrier's_range_across_methods": {"eV": 0.04, "percent_of_their_mean": 5}, "zero-point_change_eV": -0.1, "rates": {"100 °C": {"prefactor_THz": 250.0, "log10_of_the_rate_per_second": {"r²SCAN": 2.6, "HSE06": 2.5, "DD-PBE0": 2.4, "HISS": 2.0, "HSE06, relaxed": 2.5}, "range_in_decades": 0.6, "H's_rate_over_D's": 5.5}, "250 °C": {"prefactor_THz": 65.0, "log10_of_the_rate_per_second": {"r²SCAN": 5.4, "HSE06": 5.3, "DD-PBE0": 5.2, "HISS": 4.9, "HSE06, relaxed": 5.3}, "range_in_decades": 0.4, "H's_rate_over_D's": 3.0}, "400 °C": {"prefactor_THz": 35.0, "log10_of_the_rate_per_second": {"r²SCAN": 7.0, "HSE06": 7.0, "DD-PBE0": 6.9, "HISS": 6.7, "HSE06, relaxed": 6.9}, "range_in_decades": 0.3, "H's_rate_over_D's": 2.3}}}, {"hop": "the proton moves to another O", "saddles_on_the_way": 1, "H_moves_Å": [1.71], "film's_change": {"furthest_move": "O by 0.45 Å"}, "saddle": {"its_unstable_mode_moves_most": "H", "hydrogen": [{"nearest_O_Å": 1.194, "next_O_Å": 1.32, "between_those_O_Å": 2.43, "nearest_O's_metals": "Ga at 1.85 Å (4 O), In at 2.18 Å (6 O), In at 2.28 Å (6 O)", "Bader_charge_e": 0.6}], "atoms_within_3.5_Å_of_the_moving_H_xyz": "H 0.00 0.00 0.00; O -0.43 -0.59 -0.95; O 1.00 0.37 0.77; In 1.74 -0.80 -0.97; O 1.16 1.32 -1.63; Ga -1.79 -1.60 -0.21; O -1.35 -1.37 1.54; Ga 1.38 2.17 0.28; In -0.56 0.74 -2.80; O -1.91 2.04 -1.64; Zn -3.05 1.29 -0.24; In 1.41 0.65 2.99; O -0.10 3.30 0.79; O -3.31 -0.60 -0.53", "imaginary_wavenumber_cm⁻¹": 1105}, "end": {"hydrogen_is": "a hydroxyl", "hydrogen": [{"nearest_O_Å": 0.98, "next_O_Å": 2.21, "between_those_O_Å": 2.88, "nearest_O's_metals": "Ga at 1.91 Å (4 O), In at 2.26 Å (6 O), In at 2.34 Å (6 O)", "Bader_charge_e": 0.59}]}, "end_over_the_start_eV": {"r²SCAN": 0.88, "HSE06": 0.87, "DD-PBE0": 0.86, "HISS": 0.84, "HSE06, relaxed": 0.86}, "barrier_eV": {"r²SCAN": 1.14, "HSE06": 1.22, "DD-PBE0": 1.23, "HISS": 1.34, "HSE06, relaxed": 1.22}, "barrier's_range_across_methods": {"eV": 0.19, "percent_of_their_mean": 16}, "zero-point_change_eV": -0.12, "rates": {"100 °C": {"prefactor_THz": 3400.0, "log10_of_the_rate_per_second": {"r²SCAN": 0.1, "HSE06": -0.9, "DD-PBE0": -1.1, "HISS": -2.5, "HSE06, relaxed": -1.0}, "range_in_decades": 2.6, "H's_rate_over_D's": 4.2}, "250 °C": {"prefactor_THz": 1100.0, "log10_of_the_rate_per_second": {"r²SCAN": 4.0, "HSE06": 3.3, "DD-PBE0": 3.1, "HISS": 2.1, "HSE06, relaxed": 3.2}, "range_in_decades": 1.9, "H's_rate_over_D's": 2.7}, "400 °C": {"prefactor_THz": 600.0, "log10_of_the_rate_per_second": {"r²SCAN": 6.2, "HSE06": 5.6, "DD-PBE0": 5.5, "HISS": 4.8, "HSE06, relaxed": 5.6}, "range_in_decades": 1.5, "H's_rate_over_D's": 2.2}}}], "notes": ["It also shifts to and from a neighbouring place, over less than 0.2 eV and with too low a barrier back to count as a hop."]}, {"charge": "−1", "start": {"hydrogen_is": "H on metal", "hydrogen": [{"nearest_O_Å": 2.488, "its_metals": "In at 1.80 Å (5 O)", "Bader_charge_e": -0.41}]}, "search": "22 relaxations at neighbouring places, 16 NEBs and 22 saddles", "ionising": "It can give electrons to the conduction band, as it becomes a hydroxyl. In r²SCAN the lowest such way found has its top 1.01 eV over the start. That is only an upper bound, and has no rate, since the band lies well over its true edge at this k-point.", "hops": [{"hop": "H moves among the metals", "saddles_on_the_way": 1, "H_moves_Å": [2.9], "film's_change": {"furthest_move": "In by 0.98 Å", "move_over_0.5_Å": "1 In and 2 O", "bonds_broken": "3 In–O", "bonds_made": "2 In–O"}, "saddle": {"its_unstable_mode_moves_most": "H", "hydrogen": [{"nearest_O_Å": 2.376, "its_metals": "Zn at 1.68 Å (4 O), In at 2.42 Å (6 O)", "Bader_charge_e": -0.44}], "imaginary_wavenumber_cm⁻¹": 193}, "end": {"hydrogen_is": "H on metal", "hydrogen": [{"nearest_O_Å": 2.436, "its_metals": "Zn at 1.61 Å (4 O), In at 1.98 Å (6 O)", "Bader_charge_e": -0.42}]}, "end_over_the_start_eV": {"r²SCAN": 0.45, "HSE06": 0.56, "DD-PBE0": 0.58, "HISS": 0.69, "HSE06, relaxed": 0.52}, "barrier_eV": {"r²SCAN": 0.8}, "barrier's_range_across_methods": {"eV": 0.23, "percent_of_their_mean": 26}, "zero-point_change_eV": -0.06, "rates": {"100 °C": {"prefactor_THz": 93.0, "log10_of_the_rate_per_second": {"HSE06": 1.9, "DD-PBE0": 1.7, "HISS": 0.1, "HSE06, relaxed": 2.0}, "range_in_decades": 1.9, "H's_rate_over_D's": 1.2}, "250 °C": {"prefactor_THz": 76.0, "log10_of_the_rate_per_second": {"HSE06": 5.3, "DD-PBE0": 5.1, "HISS": 4.0, "HSE06, relaxed": 5.3}, "range_in_decades": 1.3, "H's_rate_over_D's": 1.2}, "400 °C": {"prefactor_THz": 69.0, "log10_of_the_rate_per_second": {"HSE06": 7.1, "DD-PBE0": 7.0, "HISS": 6.1, "HSE06, relaxed": 7.2}, "range_in_decades": 1.0, "H's_rate_over_D's": 1.2}}, "notes": ["At the saddle, in r²SCAN, the highest filled level lies over the conduction edge or within 0.3 eV of it, so in a larger cell the band may take its electrons."]}, {"hop": "H moves among the metals", "saddles_on_the_way": 1, "H_moves_Å": [3.15], "film's_change": {"furthest_move": "O by 1.41 Å", "move_over_0.5_Å": "3 O and 1 In", "bonds_broken": "3 In–O", "bonds_made": "2 In–O"}, "saddle": {"its_unstable_mode_moves_most": "H", "hydrogen": [{"nearest_O_Å": 2.365, "its_metals": "In at 1.73 Å (4 O), In at 2.33 Å (5 O)", "Bader_charge_e": -0.35}], "atoms_within_3.5_Å_of_the_moving_H_xyz": "H 0.00 0.00 0.00; In -1.52 -0.77 0.30; In 1.78 -1.51 0.00; O 2.27 0.45 -0.49; O 0.65 -1.30 -1.91; Zn 1.22 0.53 -2.10; O 0.40 -2.03 1.50; O -2.22 1.34 -0.48; O -1.95 0.31 2.02; Ga -1.65 2.03 1.41; O -0.45 3.10 0.51; O 0.02 1.77 -2.86; In -1.18 2.82 -1.55", "imaginary_wavenumber_cm⁻¹": 118}, "end": {"hydrogen_is": "H on metal", "hydrogen": [{"nearest_O_Å": 2.133, "its_metals": "In at 1.72 Å (4 O), In at 2.13 Å (6 O)", "Bader_charge_e": -0.38}]}, "end_over_the_start_eV": {"r²SCAN": 0.46, "HSE06": 0.47, "DD-PBE0": 0.47, "HISS": 0.52, "HSE06, relaxed": 0.46}, "barrier_eV": {"r²SCAN": 0.8, "HSE06": 0.79, "DD-PBE0": 0.8, "HISS": 0.83, "HSE06, relaxed": 0.79}, "barrier's_range_across_methods": {"eV": 0.04, "percent_of_their_mean": 5}, "zero-point_change_eV": 0.0, "rates": {"100 °C": {"prefactor_THz": 12.0, "log10_of_the_rate_per_second": {"r²SCAN": 2.2, "HSE06": 2.4, "DD-PBE0": 2.3, "HISS": 1.8, "HSE06, relaxed": 2.4}, "range_in_decades": 0.6, "H's_rate_over_D's": 0.9}, "250 °C": {"prefactor_THz": 14.0, "log10_of_the_rate_per_second": {"r²SCAN": 5.4, "HSE06": 5.5, "DD-PBE0": 5.4, "HISS": 5.1, "HSE06, relaxed": 5.5}, "range_in_decades": 0.4, "H's_rate_over_D's": 1.0}, "400 °C": {"prefactor_THz": 15.0, "log10_of_the_rate_per_second": {"r²SCAN": 7.2, "HSE06": 7.2, "DD-PBE0": 7.2, "HISS": 6.9, "HSE06, relaxed": 7.2}, "range_in_decades": 0.3, "H's_rate_over_D's": 1.0}}}]}], "note_on_the_runs": "A run of rough relaxations has up to four, with the time of all and the steps of the longest.", "run_times": ["rough r²SCAN relaxations of a search, in our DFT code, 15 runs (175 atoms): 160 to 2,118 s each on 4 vCPUs (AMD EPYC, Intel Xeon).", "rough r²SCAN bands, with their saddles and descents, in our DFT code, 62 runs (175 atoms): 233 to 11,685 s each on 4 vCPUs (AMD EPYC, Intel Xeon).", "r²SCAN saddle search and single point, in our DFT code, 6 runs (175 atoms): 199 to 1,445 s each on 8 vCPUs (AMD EPYC, Intel Xeon).", "single points in HSE06, DD-PBE0, HISS, with the search for lower states, in our DFT code, 10 runs (175 atoms): 41 to 119 s each on one H100.", "HSE06 saddle search and single point, in our DFT code, 5 runs (175 atoms): 31 to 76 s each on one H100.", "r²SCAN relaxation and single point, in our DFT code, 5 runs (175 atoms): 161 to 572 s each on 8 vCPUs (AMD EPYC, Intel Xeon).", "HSE06 relaxation and single point, in our DFT code, 5 runs (175 atoms): 24 to 35 s each on one H100.", "the whole cell's rough r²SCAN force constants, by finite differences, in our DFT code, 7 runs (175 atoms): 204 to 257 s each on one H100."]}